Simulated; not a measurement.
{"material": "amorphous SiO₂/largely crystalline HfO₂ with an oxide layer of 75% Be and 25% Tb", "family": "dipole layers between amorphous silica and largely crystalline hafnia", "design": {"dopant": "Be", "codopant": "Tb", "share": 25}, "added_cations_1e14_per_cm2": {"Be": 5.44, "Tb": 1.81}, "method": "Learned potentials made this structure. NEP89 quenched the two films, and PET-MAD relaxed them, and then, with every mass set to 25 u, melted the middle of the stack at 5000 K, held it at 3200 K for 4.5 ps, cooled it to 1400 K in 9 ps and then to 100 K, and relaxed it. r²SCAN in our DFT code at 500 eV (PAW, Γ point, dipole correction) then relaxed it for up to 12 steps, towards 0.12 eV/Å. Atoms tagged 0 stayed where the potentials put them, and those tagged 2 moved as one body. The undoped stacks' and crystalline oxides' values were calculated beforehand in our DFT code, with the same PAW files. A threshold shift is the vacuum step of a blank, which is the same stack with a layer of HfO₂, less this stack's. The learned potential is poor for open 4f shells, so it melted Y in place of Tb, and only the DFT relaxation tells the two apart. There Tb is trivalent, with its 4f electrons held in the core, so their levels are left out of the gap.", "check_against_measurements": "This method missed its check: for six elements, differences between mean shifts were 0.32 V off, where 0.25 was allowed and predicting no change gives 0.44. That supports a large change's direction, and not its size. The other quantities are unchecked. No measured shift was compared for Be. No measured shift was compared for Tb.", "limits": "There is no silicon channel, gate metal or fixed charge, and the layer was put at the interface by hand. The potentials have no explicit long-range electrostatics. PET-MAD's energies favour large dipoles more than r²SCAN's do, so it probably exaggerates differences between layers. The slab's free faces can set its gap. The melt's height is fixed by an assumed volume for each oxide, which the added thickness mostly repeats.", "note": "This is one small glass. Its step scatters from glass to glass by 0.6 to 1.2 V, depending on the layer, so only the mean of many is a prediction. A state's shares are as our DFT code divides it among the atoms, and another division would give other shares.", "caution": "Some of these results are doubtful; see the notes after them.", "zero_of_the_shifts": "The blank only adds HfO₂ to HfO₂, which should shift nothing, yet its vacuum step lies 0.26 ± 0.05 V from that of the stack with no layer, for an unknown cause. So the zero of these shifts is unsure by about that much, and those from the blank were mostly more negative than the measured ones. This layer's mean shift is negative from the blank and positive from the stack with no layer, so the calculation doesn't show which way it moves a threshold.", "threshold_shift_of_all_cells_V": {"mean": -0.131, "standard_error": 0.073, "cells": 128, "mean_from_the_stack_with_no_layer": 0.133}, "r2SCAN": {"vacuum_step_hafnia_less_silica_eV": -1.921, "slab_gap_eV": 3.46, "highest_filled_state_shares": {"Si": 0.03, "O": 0.94, "Hf": 0.0, "Be": 0.02, "Tb": 0.0}, "lowest_empty_state_shares": {"Si": 0.0, "O": 0.44, "Hf": 0.56, "Be": 0.0, "Tb": 0.0}, "threshold_shift_V": 0.517, "largest_force_left_eV_per_angstrom": 0.117, "dopants": {"Be": {"effective_coordination_number": 3.4, "oxygen_bond_angstrom": 1.603, "share_of_its_oxygens_on_Si": 0.56, "share_of_its_oxygens_on_Hf": 0.62}, "Tb": {"effective_coordination_number": 5.6, "oxygen_bond_angstrom": 2.294, "share_of_its_oxygens_on_Si": 0.38, "share_of_its_oxygens_on_Hf": 0.92}}, "Si_O_Si_bridges": 39, "oxygens_on_one_Si": 18, "O_O_bonds": 0}, "structure_from_the_learned_potentials": {"cell_angstrom": [10.5, 10.5, 28.0], "elements": "Si O Si O O Si Si O Si O O O O Si O Si O O O O Si O Si O O Si Si Si O O O O Si O O Si O O O Si O O O Si O Si O O O O O O O Si Si O O O O O O O Si Si Si O Si O O Si O O O Hf O O O Hf Hf O Hf O O O O O O O O O O Hf O O O Hf O O O Hf O O O O O Hf O O O Hf O Hf O Hf Hf O Hf O O O O O Hf Hf O Hf Hf O O O Hf O Hf Hf O O Hf O O O Hf O Hf Hf Be Be Be O O O Be Be Be O Tb O O O Tb O O", "tags": "00001100011011111111101000011110101011010100110101001100111000000000110012211121221212212221111111212211222122122122121112221111221221122122211111111111111111111", "positions_angstrom": [[4.75, 7.036, 8.641], [2.42, 5.132, 5.895], [0.911, 1.338, 6.16], [9.968, 1.146, 5.391], [7.171, 3.214, 11.945], [7.056, 5.443, 9.186], [4.015, 5.354, 6.273], [6.361, 6.863, 8.851], [9.177, 10.267, 5.824], [10.1, 7.853, 9.652], [5.004, 1.75, 12.104], [8.077, 5.046, 7.994], [2.02, 2.87, 13.414], [4.559, 8.964, 12.378], [5.736, 4.518, 9.603], [9.731, 8.18, 11.214], [3.101, 4.423, 10.307], [8.272, 8.723, 11.374], [4.258, 0.6, 9.042], [2.066, 0.622, 10.715], [1.728, 4.765, 9.417], [4.184, 5.686, 7.882], [3.155, 10.174, 9.871], [8.884, 2.545, 8.106], [4.571, 6.675, 5.485], [6.017, 2.934, 6.248], [1.333, 4.062, 6.489], [6.521, 1.732, 11.602], [9.946, 6.725, 11.97], [7.426, 5.783, 13.143], [2.134, 9.004, 9.243], [9.097, 10.41, 7.464], [0.241, 6.545, 15.423], [2.568, 8.235, 5.504], [3.947, 10.078, 13.373], [8.727, 3.839, 7.133], [0.332, 9.35, 11.625], [6.671, 1.372, 9.99], [7.56, 3.459, 6.043], [6.424, 0.769, 17.716], [10.188, 4.301, 6.496], [7.556, 0.691, 12.332], [1.618, 2.688, 5.654], [0.97, 7.788, 8.857], [1.694, 6.35, 8.986], [0.468, 0.396, 11.097], [4.386, 8.223, 7.581], [10.396, 1.404, 12.229], [6.209, 0.022, 7.5], [9.931, 0.663, 9.851], [0.701, 8.116, 7.322], [10.209, 9.089, 5.304], [0.477, 4.523, 10.368], [4.503, 5.169, 10.486], [6.171, 10.5, 5.87], [0.667, 1.459, 7.76], [7.822, 5.402, 10.624], [5.327, 5.206, 11.954], [4.232, 6.758, 10.152], [5.818, 1.536, 5.409], [7.659, 10.104, 5.294], [1.819, 3.884, 8.01], [4.148, 8.184, 5.958], [5.887, 1.155, 8.61], [1.2, 8.951, 6.018], [4.926, 4.071, 5.856], [9.696, 1.158, 8.35], [5.078, 9.391, 5.369], [9.78, 4.529, 12.874], [6.99, 4.806, 11.904], [1.77, 10.483, 6.03], [5.759, 2.565, 7.819], [2.089, 7.844, 19.081], [4.297, 2.495, 22.282], [0.297, 9.498, 20.693], [0.447, 2.492, 16.114], [5.219, 7.896, 15.379], [3.865, 9.361, 18.797], [6.963, 7.745, 21.179], [1.286, 0.56, 18.878], [4.3, 5.993, 22.28], [3.154, 0.745, 22.703], [7.389, 0.949, 16.454], [5.596, 7.743, 22.651], [2.397, 0.544, 15.001], [0.299, 5.997, 20.693], [5.548, 9.497, 20.695], [9.457, 4.645, 18.518], [0.344, 4.244, 22.648], [8.073, 2.495, 20.89], [8.076, 5.995, 20.888], [5.541, 6.695, 13.788], [7.144, 7.96, 19.084], [4.518, 2.512, 14.986], [7.997, 8.734, 16.172], [1.701, 1.069, 16.747], [0.503, 4.937, 15.22], [0.024, 10.208, 16.633], [8.404, 4.245, 22.701], [8.847, 6.454, 18.352], [5.545, 2.496, 20.694], [3.155, 7.746, 22.702], [5.112, 5.221, 14.974], [4.83, 4.479, 18.322], [0.294, 2.494, 20.69], [9.549, 2.494, 22.278], [3.153, 4.246, 22.706], [3.892, 7.576, 13.018], [5.595, 4.244, 22.651], [9.552, 9.494, 22.281], [7.353, 0.347, 19.02], [9.548, 5.994, 22.278], [0.347, 0.746, 22.65], [6.346, 7.906, 17.068], [1.712, 4.245, 21.177], [2.825, 9.496, 20.891], [3.567, 1.636, 13.574], [5.548, 5.994, 20.694], [5.582, 2.144, 17.812], [2.894, 5.363, 16.848], [2.258, 4.251, 19.164], [8.406, 0.747, 22.705], [4.299, 9.495, 22.28], [6.962, 0.745, 21.18], [2.636, 9.564, 17.207], [0.673, 9.242, 18.386], [8.874, 0.156, 15.534], [4.612, 7.517, 18.219], [2.822, 2.496, 20.892], [2.826, 5.994, 20.891], [3.988, 2.641, 19.021], [5.595, 0.747, 22.652], [1.712, 0.744, 21.176], [3.465, 5.914, 18.65], [2.943, 2.604, 17.266], [8.074, 9.495, 20.897], [1.714, 7.745, 21.177], [3.91, 0.731, 19.336], [8.405, 7.742, 22.705], [0.346, 7.746, 22.649], [6.961, 4.245, 21.177], [7.37, 6.22, 17.113], [0.217, 3.167, 14.053], [4.402, 3.98, 16.284], [8.573, 8.19, 14.833], [8.978, 1.204, 12.831], [8.053, 9.31, 19.219], [8.571, 9.438, 13.922], [5.494, 9.894, 17.547], [4.16, 9.354, 10.879], [10.289, 5.199, 11.528], [7.584, 9.457, 12.524], [9.108, 6.004, 13.218], [9.169, 1.729, 14.284], [0.756, 4.294, 17.414], [1.368, 7.581, 15.009], [9.381, 8.574, 18.704], [10.467, 6.654, 17.06], [3.056, 8.839, 15.034], [6.125, 8.652, 12.723], [9.324, 6.849, 14.601]]}, "structure_after_r2SCAN": {"cell_angstrom": [10.5, 10.5, 28.0], "elements": "Si O Si O O Si Si O Si O O O O Si O Si O O O O Si O Si O O Si Si Si O O O O Si O O Si O O O Si O O O Si O Si O O O O O O O Si Si O O O O O O O Si Si Si O Si O O Si O O O Hf O O O Hf Hf O Hf O O O O O O O O O O Hf O O O Hf O O O Hf O O O O O Hf O O O Hf O Hf O Hf Hf O Hf O O O O O Hf Hf O Hf Hf O O O Hf O Hf Hf O O Hf O O O Hf O Hf Hf Be Be Be O O O Be Be Be O Tb O O O Tb O O", "tags": "00001100011011111111101000011110101011010100110101001100111000000000110012211121221212212221111111212211222122122122121112221111221221122122211111111111111111111", "positions_angstrom": [[4.75, 7.036, 8.641], [2.42, 5.132, 5.895], [0.911, 1.338, 6.16], [9.968, 1.146, 5.391], [7.18, 3.17, 11.934], [7.055, 5.442, 9.179], [4.015, 5.354, 6.273], [6.361, 6.863, 8.851], [9.177, 10.267, 5.824], [10.099, 7.836, 9.649], [5.008, 1.706, 12.103], [8.077, 5.046, 7.994], [2.011, 2.799, 13.427], [4.572, 8.906, 12.359], [5.74, 4.51, 9.583], [9.73, 8.145, 11.208], [3.102, 4.412, 10.294], [8.268, 8.68, 11.361], [4.262, 0.596, 9.059], [2.07, 0.59, 10.744], [1.73, 4.764, 9.411], [4.184, 5.686, 7.882], [3.16, 10.161, 9.876], [8.884, 2.545, 8.106], [4.571, 6.675, 5.485], [6.017, 2.934, 6.248], [1.333, 4.062, 6.489], [6.525, 1.69, 11.595], [9.949, 6.694, 11.971], [7.425, 5.725, 13.137], [2.131, 8.999, 9.243], [9.097, 10.41, 7.464], [0.223, 6.472, 15.411], [2.568, 8.235, 5.504], [3.967, 10.017, 13.364], [8.727, 3.839, 7.133], [0.321, 9.322, 11.624], [6.681, 1.352, 9.986], [7.56, 3.459, 6.043], [6.401, 0.709, 17.703], [10.188, 4.301, 6.496], [7.551, 0.64, 12.324], [1.618, 2.688, 5.654], [0.97, 7.788, 8.857], [1.696, 6.35, 8.986], [0.466, 0.367, 11.098], [4.386, 8.223, 7.581], [10.385, 1.362, 12.246], [6.209, 0.022, 7.5], [9.941, 0.653, 9.85], [0.701, 8.116, 7.322], [10.209, 9.089, 5.304], [0.482, 4.511, 10.366], [4.506, 5.148, 10.466], [6.171, 10.5, 5.87], [0.667, 1.459, 7.76], [7.817, 5.382, 10.618], [5.33, 5.154, 11.937], [4.24, 6.742, 10.152], [5.818, 1.536, 5.409], [7.659, 10.104, 5.294], [1.819, 3.884, 8.01], [4.148, 8.184, 5.958], [5.887, 1.155, 8.61], [1.2, 8.951, 6.018], [4.926, 4.071, 5.856], [9.696, 1.158, 8.35], [5.078, 9.391, 5.369], [9.79, 4.491, 12.869], [6.995, 4.759, 11.886], [1.77, 10.483, 6.03], [5.759, 2.565, 7.819], [2.069, 7.764, 19.068], [4.282, 2.418, 22.268], [0.282, 9.422, 20.68], [0.435, 2.401, 16.083], [5.21, 7.808, 15.364], [3.837, 9.302, 18.779], [6.948, 7.668, 21.165], [1.319, 0.469, 18.883], [4.285, 5.917, 22.267], [3.139, 0.669, 22.69], [7.38, 0.907, 16.455], [5.581, 7.667, 22.638], [2.388, 0.458, 14.978], [0.284, 5.92, 20.68], [5.532, 9.421, 20.682], [9.401, 4.591, 18.498], [0.329, 4.168, 22.635], [8.058, 2.418, 20.876], [8.06, 5.919, 20.875], [5.525, 6.612, 13.757], [7.123, 7.892, 19.067], [4.49, 2.421, 14.986], [7.99, 8.684, 16.172], [1.7, 0.988, 16.715], [0.468, 4.862, 15.218], [0.003, 10.162, 16.654], [8.388, 4.168, 22.688], [8.806, 6.394, 18.316], [5.53, 2.42, 20.681], [3.14, 7.669, 22.689], [5.068, 5.144, 14.937], [4.802, 4.418, 18.312], [0.279, 2.417, 20.677], [9.534, 2.417, 22.264], [3.138, 4.169, 22.692], [3.901, 7.514, 12.991], [5.58, 4.167, 22.637], [9.537, 9.417, 22.268], [7.32, 0.269, 19.008], [9.533, 5.917, 22.265], [0.332, 0.669, 22.637], [6.323, 7.851, 17.049], [1.697, 4.169, 21.164], [2.81, 9.419, 20.878], [3.558, 1.562, 13.555], [5.533, 5.918, 20.68], [5.558, 2.085, 17.795], [2.876, 5.294, 16.827], [2.234, 4.187, 19.155], [8.391, 0.67, 22.692], [4.284, 9.419, 22.266], [6.947, 0.668, 21.166], [2.612, 9.489, 17.185], [0.65, 9.17, 18.378], [8.864, 0.109, 15.543], [4.598, 7.456, 18.208], [2.808, 2.419, 20.879], [2.811, 5.917, 20.878], [3.96, 2.574, 19.003], [5.58, 0.67, 22.639], [1.697, 0.668, 21.163], [3.43, 5.855, 18.62], [2.909, 2.537, 17.256], [8.059, 9.419, 20.884], [1.699, 7.668, 21.164], [3.93, 0.664, 19.324], [8.39, 7.666, 22.691], [0.331, 7.67, 22.636], [6.946, 4.168, 21.164], [7.333, 6.158, 17.073], [0.196, 3.094, 14.024], [4.399, 3.904, 16.268], [8.572, 8.152, 14.828], [8.96, 1.14, 12.841], [8.028, 9.234, 19.214], [8.568, 9.401, 13.918], [5.466, 9.842, 17.512], [4.166, 9.321, 10.869], [10.304, 5.174, 11.531], [7.582, 9.401, 12.514], [9.106, 5.96, 13.208], [9.135, 1.674, 14.287], [0.722, 4.196, 17.399], [1.363, 7.486, 14.985], [9.362, 8.506, 18.714], [10.444, 6.595, 17.044], [3.062, 8.758, 15.021], [6.132, 8.594, 12.714], [9.314, 6.806, 14.594]]}, "notes_on_the_results": {"known_limit": "Where our DFT code holds a lanthanide's 4f shell in the core, it uses pslibrary's PAW files with an added f projector. That projector was set by agreement with VASP, so a repeat in VASP isn't wholly independent. "}, "run_times": ["melt and quench of 2 cells with the learned potential PET-MAD, 64 runs (161 atoms): 2,638 to 6,477 s each on 4 vCPUs (AMD EPYC, Intel Xeon).", "r²SCAN relaxation in our DFT code, 128 runs (161 atoms): 132 to 972 s each on 16 vCPUs (AMD EPYC, Intel Xeon).", "HSE06 single point in our DFT code, 4 runs (161 atoms): 801 to 875 s each on 16 vCPUs (AMD EPYC, Intel Xeon)."]}